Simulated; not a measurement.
{"formula": "Na4TlIn3O8", "space_group": "R-3m", "property": "spin–orbit splittings at the band edges", "method": {"name": "r²SCAN with spin–orbit coupling", "program": "dft", "known_error": "In our tests on 11 semiconductors with no atom heavier than tellurium, r²SCAN's split-off energies were typically 5% under the measured ones (in Carrier and Wei, arXiv:cond-mat/0403409), while its gaps are usually too narrow, and its spin splittings have had only one test against measurement (Sakano et al., arXiv:1205.3005)."}, "notes": ["The bands, and so the gap, were made self-consistent with spin–orbit coupling, with no atom moved.", "The crystal has an inversion, which with time reversal keeps every level twofold, so no band's spins are split.", "The remaining notes are on the crystal's structure and ground state.", "The gap of an oxide of Zn, Cd, In or tetravalent Sn in r²SCAN is often half the real one."], "structure": {"cell": {"a": 6.545, "c": 16.347}, "sites": [["Na", "3a", 0, 0, 0], ["Na", "9e", 0.5, 0, 0], ["Tl", "3b", 0, 0, 0.5], ["In", "9d", 0.5, 0, 0.5], ["O", "6c", 0, 0, 0.238], ["O", "18h", 0.1614, 0.8386, 0.094]], "relaxed_in": "r²SCAN", "starting_structure": "a calculated one from the Alexandria database"}, "values": {"r²SCAN_gap_without_the_coupling_eV": 1.96, "r²SCAN_gap_with_the_coupling_eV": 1.93, "valence_top_at": "Γ", "conduction_bottom_at": "Γ", "valence_spin_splitting_meV": 0, "valence_spin_splitting_coefficient_α_eV_Å": 0, "conduction_spin_splitting_meV": 0, "conduction_spin_splitting_coefficient_α_eV_Å": 0}, "ground_state": {"method": "r²SCAN", "program": "dft", "energy_above_hull_meV_per_atom": 5, "magnetic_order": "none"}, "notes_on_the_results": {"notes": ["Without the coupling, neither edge is a threefold level that lies clear of the other bands, so no split-off energy is given."]}, "run_times": {"this_property": ["r²SCAN+SOC single point with band energies (16 atoms, 4×4×4 k-mesh, with a search for the band edges over many further k-points): 6 s on 16 vCPUs (Intel Xeon)."]}}